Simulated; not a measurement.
{"formula": "CaRu2Sb3", "space_group": "Cmcm", "property": "orbital make-up of the electronic states", "method": {"name": "r²SCAN, with Löwdin's projections of the states", "program": "our DFT code", "known_error": "In our tests on 61 crystals, our DFT code and VASP agreed within 0.05 eV on a centre and 1 point on a share nine times in ten, but another choice of orbitals often changes a share by 10 to 60% of itself, and typically moves a centre by 0.1 eV, or by 0.3 for an early metal's d and 0.7 for a metal's p."}, "notes": ["Our DFT code projects the states on free atoms' orbitals, made orthogonal by Löwdin's method, and our own script averages over energy, so counts and shares are approximate.", "A shell's centre is the mean energy of the middle 80% of its filled states, over all its element's atoms, and its marks are the means around their 10% and 90% points. Its count includes its share of the bonds, so a formally empty shell has one too.", "Energies are from the Fermi level, and states are counted down to −12 eV, or −17 for Sb 5s and Sb 5p. A shell may have gaps between its marks, so its centre is a mean and needn't be a level. Weight in a distant band can pull a mark far out, and the centre too.", "Densities of states are of both spins, and are converged to about 5%, except beside narrow peaks and in dips. Those at the Fermi level are averaged over about 0.1 eV, so beside a steep edge they take in its tail.", "The rest of the states lies in shells that aren't named, such as most elements' outer s, or in no orbital, as between the atoms. Most metals' empty p shells aren't projected on, so their neighbours' counts and shares take in part of that weight.", "The empty d shell of Ca is projected on for the shares, and not for the counts.", "The d shell of Ca is wide enough to take in part of the neighbours' states, so its weight at the Fermi level can be too high.", "These states are calculated without spin–orbit coupling, which would split Sb 5p."], "values": {"filled_shells": {"Ru 4d": {"electrons_per_atom": 7.6, "centre_eV": -2.64, "lower_mark_eV": -5.3, "upper_mark_eV": -1.1}, "Sb 5s": {"electrons_per_atom": 1.7, "centre_eV": -9.85, "lower_mark_eV": -11.8, "upper_mark_eV": -4.1}, "Sb 5p": {"electrons_per_atom": 3.5, "centre_eV": -3.73, "lower_mark_eV": -6.5, "upper_mark_eV": -1.1}}, "states_at_the_fermi_level_per_eV_per_atom": 0.48, "mean_states_per_eV_per_atom_in_ranges_from_the_fermi_level": {"−1.5 to 0 eV": 0.54, "−0.3 to 0 eV": 0.36, "0 to 0.3 eV": 0.71, "0 to 1.5 eV": 0.53}, "shares_at_the_fermi_level_percent": {"Ru 4d": 50, "Sb 5p": 34, "Ca 3d": 8, "Sb 5s": 2, "the rest": 5}, "states_at_the_fermi_level_per_eV_per_atom_of_its_element": {"Ca 3d": 0.24, "Ru 4d": 0.72, "Sb 5s": 0.023, "Sb 5p": 0.32}}, "structure": {"cell": {"a": 4.438, "b": 13.203, "c": 8.842}, "sites": [["Ca", "4c", 0, 0.1873, 0.25], ["Ru", "4a", 0, 0, 0], ["Ru", "4c", 0, 0.4834, 0.25], ["Sb", "4c", 0, 0.8789, 0.25], ["Sb", "8f", 0, 0.3784, 0.5203]], "relaxed_in": "r²SCAN", "starting_structure": "a calculated one from the Alexandria database"}, "ground_state": {"method": "r²SCAN", "program": "our DFT code", "energy_above_hull_meV_per_atom": 111, "magnetic_order": "none"}, "notes_on_the_results": {"notes": ["Within 1.5 eV of the Fermi level the density of states, per eV and atom and averaged over about 0.1 eV, is highest (1.28) at −1.20 eV. Within 1.5 eV of the Fermi level it is lowest (0.28) at −0.45 eV."]}, "run_times": {"this_property": ["Our DFT code, r²SCAN single point with density of states, 2 runs (12 atoms, 324 k-points, 2,048-point k-mesh for the density of states): 50 to 68 s each on 16 vCPUs (AMD EPYC).", "Of these, the runs added for the analysis of the shells (methods run: r²SCAN) used 13 vCPU-minutes.", "Of these, the runs added for the analysis of the Fermi level (methods run: r²SCAN) used 18 vCPU-minutes.", "A calculation may also rest on runs that weren't added for it."]}}